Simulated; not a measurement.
{"formula": "SrCa3", "space_group": "Pmm2", "property": "relaxed structure and formation energy", "method": {"name": "r²SCAN", "program": "dft", "known_error": "On alloys and other crystals with few anions or none in our tests, it missed measured formation enthalpies by 0.05 eV per atom and volumes by 1.5% on average. Its competing phases and elements may have used any of our builds. Put on one zero, their energies agreed within 0.13 meV per atom in nine of ten, but about one magnetic run in fifty ended in another state."}, "notes": ["A learned potential took the relaxation's first steps, and DFT finished it. No distortion of lower symmetry was looked for, except any that an order of spins or orbitals brings, so the crystal may be unstable against one.", "The hull is built from a list of measured and predicted phases of these elements, in the same method. Most of those were relaxed by a learned potential and then loosely by DFT, which in a few left the potential's cell as it was.", "The states at the Fermi level are averaged over about 0.1 eV.", "A label such as Ca1 counts that element's sites, in the structure's order.", "The formation energy is relative to fcc Sr (ferromagnetic in r²SCAN, unlike the real metal; the moments lower that metal by about 8 meV per Sr atom) and fcc Ca."], "caution": "Some of these results are doubtful; see the notes after them.", "structure": {"cell": {"a": 4.039, "b": 6.555, "c": 7.004}, "sites": [["Sr", "1a", 0, 0, 0], ["Ca", "1b", 0, 0.5, 0.3369], ["Ca", "1c", 0.5, 0, 0.5008], ["Ca", "1d", 0.5, 0.5, 0.8288]], "relaxed_in": "r²SCAN", "before_relaxation": {"source": "a calculated one from the Alexandria database", "space_group": "Pmm2", "cell": {"a": 4.011, "b": 6.581, "c": 6.846}, "sites": [["Sr", "1a", 0, 0, 0], ["Ca", "1b", 0, 0.5, 0.344], ["Ca", "1c", 0.5, 0, 0.5006], ["Ca", "1d", 0.5, 0.5, 0.8349]]}}, "values": {"formation_energy_eV_per_atom": -0.006, "energy_above_hull_meV_per_atom": 0, "cohesive_energy_eV_per_atom": 2.02, "band_gap_eV": 0.0, "states_at_fermi_level_per_eV_per_atom": 0.46, "unenhanced_sommerfeld_coefficient_mJ_per_K2_per_mol_of_atoms": 1.09, "density_g_per_cm3": 1.86, "volume_Å3_per_atom": 46.36, "magnetic_order": "ferromagnetic", "kind_of_order_is_decided_in_this_method": true, "net_moment_μB_per_formula_unit": 0.08, "dimensions_of_bonding": 3, "is_polar": true, "nearest_neighbours_Å": {"Ca–Ca": 3.99, "Sr–Ca": 4.03}, "neighbours": {"Sr": "10 Ca (4 at 4.03, 4 at 4.04 and 2 at 4.05 Å) and 2 Sr at 4.04 Å [anticuboctahedron]", "Ca1": "10 Ca at 3.99 to 4.09 Å and 2 Sr at 4.04 Å [anticuboctahedron]", "Ca2": "8 Ca (2 at 4.00, 4 at 4.02 and 2 at 4.04 Å) and 4 Sr (2 at 4.04 and 2 at 4.05 Å) [anticuboctahedron]", "Ca3": "8 Ca at 3.99 to 4.09 Å and 4 Sr at 4.03 Å [anticuboctahedron]"}, "lowest_mixture_of_other_formulas": [{"formula": "Ca", "share_of_atoms": 0.625}, {"formula": "Sr2Ca", "space_group": "P-3m1", "share_of_atoms": 0.375, "formation_energy_eV_per_atom": -0.01, "structure_is_from": "our own calculations"}], "energy_above_that_mixture_meV_per_atom": -2}, "notes_on_the_results": {"notes": ["Another structure of this formula, one from the Materials Project in space group Pm-3m, lies 21 meV per atom above the crystal.", "DFT often gives a metal weak moments that the real one lacks, so this one's may not be real."]}, "run_times": {"relaxation_and_ground_state": ["The learned potential PET-MAD, first guess at the structure, which DFT may not use (4 atoms): 14 s on 4 vCPUs (AMD EPYC).", "r²SCAN single point, 9 runs: from 15 s (4 atoms, 168 k-points, light settings) to 58 s (4 atoms, 192 k-points, spin-polarised, light settings) on 4 vCPUs (Intel Xeon), summing to 6.1 min.", "r²SCAN single point (8 atoms, 96 k-points, spin-polarised, light settings): 11 s on 16 vCPUs (Intel Xeon).", "r²SCAN relaxation, 3 runs (4 atoms): from 26 s (224 k-points, spin-polarised, 5 steps) to 66 s (1,120 k-points, spin-polarised, 3 steps) on 16 vCPUs (Intel Xeon), summing to 2.1 min.", "r²SCAN relaxation (4 atoms, 224 k-points, 5 steps): 23 s on 4 vCPUs (Intel Xeon).", "r²SCAN single point with band energies (4 atoms, 1,120 k-points, bands at 224 k-points, spin-polarised): 93 s on 16 vCPUs (Intel Xeon).", "Together these used 88 vCPU-minutes."]}}